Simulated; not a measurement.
{"formula": "Sr5(PO4)3Cl", "space_group": "P6_3/m", "property": "orbital make-up of the electronic states", "method": {"name": "r²SCAN, with Löwdin's projections of the states", "program": "our DFT code", "known_error": "In our tests on 61 crystals, our DFT code and VASP agreed within 0.05 eV on a centre and 1 point on a share nine times in ten, but another choice of orbitals often changes a share by 10 to 60% of itself, and typically moves a centre by 0.1 eV, or by 0.3 for an early metal's d and 0.7 for a metal's p."}, "notes": ["Our DFT code projects the states on free atoms' orbitals, made orthogonal by Löwdin's method, and our own script averages over energy, so counts and shares are approximate.", "A shell's centre is the mean energy of the middle 80% of its filled states, over all its element's atoms, and its marks are the means around their 10% and 90% points. Its count includes its share of the bonds, so a formally empty shell has one too.", "What a shell has below the lowest energy that is counted, as in the 2s bands of N, O and F, is left out, so its count can be short.", "Energies are from the valence-band top, and states are counted down to −12 eV. A shell may have gaps between its marks, so its centre is a mean and needn't be a level. Weight in a distant band can pull a mark far out, and the centre too.", "The shares of the highest filled and the lowest empty state are means over any states that are degenerate with them. Those within 0.3 eV can differ, since a flatter band nearby can outweigh that state.", "The empty d shell of Sr is projected on for the shares, and not for the counts.", "The d shell of Sr is wide enough to take in part of the neighbours' states, so its weight in the filled states can be too high.", "The remaining notes are on the crystal's structure and ground state.", "The gap in r²SCAN is typically 20 to 30% too narrow, by our tests."], "caution": "Some of these results are doubtful; see the notes after them.", "structure": {"cell": {"a": 9.898, "c": 7.191}, "sites": [["Sr", "4f", "1/3", "2/3", 0.0012], ["Sr", "6h", 0.008, 0.2572, 0.25], ["P", "6h", 0.4073, 0.3721, 0.25], ["O", "6h", 0.1435, 0.6622, 0.25], ["O", "6h", 0.533, 0.1209, 0.25], ["O", "12i", 0.0894, 0.3561, 0.5763], ["Cl", "2b", 0, 0, 0]], "relaxed_in": "r²SCAN", "starting_structure": "a measured one from the Crystallography Open Database"}, "values": {"filled_shells": {"P 3p": {"electrons_per_atom": 1.0, "centre_eV": -4.55, "lower_mark_eV": -5.0, "upper_mark_eV": -3.1}, "O 2p": {"electrons_per_atom": 5.1, "centre_eV": -2.24, "lower_mark_eV": -5.2, "upper_mark_eV": -0.3}, "Cl 3p": {"electrons_per_atom": 5.7, "centre_eV": -1.89, "lower_mark_eV": -2.8, "upper_mark_eV": -0.9}}, "shares_within_0.3_eV_of_the_valence_band_top_percent": {"O 2p": 94, "Cl 3p": 3, "Sr 4d": 2, "the rest": 1}, "shares_within_0.3_eV_of_the_conduction_band_bottom_percent": {"Sr 4d": 15, "O 2p": 3, "P 3p": 1, "the rest": 81}, "shares_of_the_highest_filled_state_percent": {"O 2p": 91, "Cl 3p": 7, "Sr 4d": 1, "the rest": 1}, "shares_of_the_lowest_empty_state_percent": {"Sr 4d": 12, "O 2p": 1, "P 3p": 1, "the rest": 86}}, "ground_state": {"method": "r²SCAN", "program": "our DFT code", "energy_above_hull_meV_per_atom": 0, "magnetic_order": "none"}, "notes_on_the_results": {"notes": ["The rest of the states lies in shells that aren't named, such as most elements' outer s, or in no orbital, as between the atoms. At the conduction-band bottom it is so large that the named shells are a poor description. Most metals' empty p shells aren't projected on, so their neighbours' counts and shares take in part of that weight."]}, "run_times": {"this_property": ["Our DFT code, r²SCAN single point with density of states, 2 runs (42 atoms, 36 k-points, 392-point k-mesh for the density of states): 50 to 57 s each on 16 vCPUs (AMD EPYC).", "Of these, the runs added for the analysis of the shells (methods run: r²SCAN) used 15 vCPU-minutes.", "Of these, the runs added for the analysis of the band edges (methods run: r²SCAN) used 13 vCPU-minutes.", "A calculation may also rest on runs that weren't added for it."]}}